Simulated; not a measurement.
{"formula": "Rb2Pu3AsO12", "space_group": "P1", "property": "effective masses", "method": {"name": "r²SCAN without spin–orbit coupling or phonons, as the bare bands' conductivity masses, averaged over each edge's carriers at 300 K", "program": "The DFT code and BoltzTraP2 26.3.1"}, "notes": ["A carrier's mass is the harmonic mean over directions.", "The distance to the next band is the least at one k-point, among the states within 0.1 eV of the edge.", "A density-of-states mass is that of one band with both spins which would hold as many carriers.", "The moments are held in their order, which a real crystal may have lost at 300 K. Another order, even of nearly the same energy, can halve or double a heavy mass.", "In reality an actinide's 5f bands are much changed by spin–orbit coupling and by correlation, which are left out, so the figures for any edge that is made of them are only a rough guide.", "Coordinates of k are in the reciprocal axes of the conventional cell.", "The remaining notes are on the crystal's structure and ground state.", "A partly filled 5f shell has several states in r²SCAN, and a calculation can end in one that is up to 0.1 eV per atom above the lowest, with another gap and another ranking of the magnetic orders. An order of the 5f electrons can distort a crystal far more here than it really does: in our tests it strained a cubic one by 3.5%.", "r²SCAN puts the filled 5f levels of plutonium too high and the empty ones too low, so the real gap may be much wider than r²SCAN's, as it was by 1.5 to 2 eV in our tests of three dioxides.", "With spin–orbit coupling a gap in r²SCAN is usually too narrow, so it needn't be nearer the real one than the gap without.", "r²SCAN can choose the wrong magnetic order, or give one to a crystal that really has none."], "caution": "Some of these results are doubtful; see the notes after them.", "values": {"electron_mass_mₑ": 6.6, "electron_masses_by_direction_mₑ": {"at 10° from [1−10]": 3.2, "at 16° from c": 11, "at 18° from [11−1]": 20}, "electron_density_of_states_mass_mₑ": 3.8, "effective_density_of_conduction_states_at_300_K_per_cm3": 1.9e+20, "conduction_bottom_at": "zone-boundary point k = (0.5, 0.5, 0.5)", "distance_to_the_next_conduction_band_of_its_spin_eV": 0.22, "distance_to_the_conduction_bottom_of_the_other_spin_eV": 0.1, "hole_mass_mₑ": 5.0, "hole_masses_by_direction_mₑ": {"at 5° from [1−10]": 2.9, "at 6° from [110]": 4.6, "at 8° from the normal to the ab plane": 24}, "hole_density_of_states_mass_mₑ": 2.9, "effective_density_of_valence_states_at_300_K_per_cm3": 1.2e+20, "valence_top_at": "zone-boundary point k = (0, 0.5, 0)", "distance_to_the_next_valence_band_of_its_spin_eV": 0.17, "distance_to_the_valence_top_of_the_other_spin_eV": 0.54}, "structure": {"cell": {"a": 7.417, "b": 7.425, "c": 7.43, "alpha": 63.55, "beta": 63.83, "gamma": 63.11}, "sites": [["Rb", "1a", 0, 0, 0], ["Rb", "1a", 0.2327, 0.2168, 0.3444], ["Pu", "1a", 0.1642, 0.5741, 0.6597], ["Pu", "1a", 0.6609, 0.0734, 0.658], ["Pu", "1a", 0.6637, 0.5741, 0.158], ["As", "1a", 0.6647, 0.573, 0.6579], ["O", "1a", 0.0133, 0.5102, 0.9531], ["O", "1a", 0.3154, 0.6342, 0.3674], ["O", "1a", 0.3556, 0.2288, 0.7103], ["O", "1a", 0.381, 0.6213, 0.7185], ["O", "1a", 0.5978, 0.8664, 0.0105], ["O", "1a", 0.6042, 0.852, 0.6024], ["O", "1a", 0.6164, 0.5153, 0.9428], ["O", "1a", 0.7188, 0.6267, 0.372], ["O", "1a", 0.7265, 0.2932, 0.7099], ["O", "1a", 0.7337, 0.2801, 0.3045], ["O", "1a", 0.9495, 0.5217, 0.6002], ["O", "1a", 0.9661, 0.9185, 0.6056]], "relaxed_in": "r²SCAN", "starting_structure": "a calculated one from the Alexandria database"}, "ground_state": {"method": "r²SCAN", "program": "dft", "energy_above_hull_meV_per_atom": 96, "magnetic_order": "ferrimagnetic"}, "notes_on_the_results": {"notes": ["The gap of these bands, 0.56 eV, is well under HSE06's, 1.95, so their edges may be other states than the real ones, or have other shapes.", "The remaining notes are on the crystal's structure and ground state.", "The crystal's relaxation began in space group R-3m with 18 atoms in the primitive cell, and didn't keep that symmetry.", "The ground state's moments on plutonium are the spins alone, without the orbital moments that spin–orbit coupling brings. The real moments on plutonium, and their order, may be quite different, or they may vanish.", "Against the structure on which the magnetic orders were first compared, the lowest one's relaxation strains the crystal by up to 2.1% and shifts atoms by up to 0.43 Å."], "on_the_method": {"known_error": "We have no test on magnets or on bands as narrow as its electrons' and holes', whose masses depend strongly on the functional, and whose real carriers often hop as small polarons."}}, "run_times": {"this_property": ["r²SCAN single point with band energies, 4 runs (18 atoms, 5×5×5 k-mesh, spin-polarised): from 4.8 min (bands at 106 k-points) to 7.8 min (bands at 320 k-points) on 16 vCPUs (Intel Xeon), summing to 26 min.", "BoltzTraP2, band interpolation and Boltzmann transport (18 atoms, 9 bands, 360 irreducible k-points): 5 s on 4 vCPUs (AMD EPYC).", "Together these used 6.8 vCPU-hours."]}}